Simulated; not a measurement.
{"formula": "MgCdSe2", "space_group": "Cm", "property": "Raman spectrum", "method": {"name": "harmonic modes at Γ, from force constants by displacements in r²SCAN+rVV10, and Born charges and Raman tensors by perturbation theory in r²SCAN, with Placzek's formula for a powder's areas at 532 nm and 300 K, off resonance", "program": "The DFT code, with our own scripts for the modes, their symmetries and their areas", "known_error": "In our tests on 40 insulators, half of 110 measured Raman lines were met within 1.4%, and nine in ten within 7%; the line of largest area was the one that is measured strongest in 8 of 10 crystals (whose spectra we took from memory), and no efficiency was set against a measured one."}, "notes": ["Strongest means of largest area. Widths aren't calculated, and a narrow line may stand taller.", "Only a few kinds of bond are examined in naming a mode's motion, so it may also stretch others.", "Stability away from Γ wasn't calculated.", "The remaining notes are on the crystal's structure and ground state.", "The gap in r²SCAN+rVV10 is typically 20 to 30% too narrow, by our tests."], "caution": "Some of these results are doubtful; see the notes after them.", "values": {"lines_allowed_by_symmetry": 21, "strongest_line_cm-1": 55, "strongest_line_percent_of_area": 46, "strongest_line_efficiency_1e-9_per_cm_per_sr": 210, "total_efficiency_1e-9_per_cm_per_sr": 450, "lines": [{"frequency_cm-1": 36, "symmetry": "A″", "area_percent_of_strongest": null, "kinetic_energy_and_motion": "Cd 64%, Se 35%"}, {"frequency_cm-1": 40, "symmetry": "A′", "area_percent_of_strongest": null, "kinetic_energy_and_motion": "Cd 49%, Se 45%"}, {"frequency_cm-1": 55, "symmetry": "A″", "area_percent_of_strongest": 100, "kinetic_energy_and_motion": "Se 57%, Cd 28%, Mg 16%"}, {"frequency_cm-1": 63, "symmetry": "A″", "area_percent_of_strongest": 3, "kinetic_energy_and_motion": "Se 73%, Mg 23%"}, {"frequency_cm-1": 70, "symmetry": "A′", "area_percent_of_strongest": 21, "kinetic_energy_and_motion": "Cd 57%, Se 37%"}, {"frequency_cm-1": 76, "symmetry": "A′", "area_percent_of_strongest": 45, "kinetic_energy_and_motion": "Se 55%, Cd 28%, Mg 16%"}, {"frequency_cm-1": 136, "symmetry": "A′", "area_percent_of_strongest": 5, "kinetic_energy_and_motion": "Se 51%, Cd 44%"}, {"frequency_cm-1": 146, "symmetry": "A′", "area_percent_of_strongest": 14, "kinetic_energy_and_motion": "Se 67%, Cd 27%"}, {"frequency_cm-1": 161, "symmetry": "A′", "area_percent_of_strongest": 2, "kinetic_energy_and_motion": "Se 77%, Cd 17%; stretches Cd–Se"}, {"frequency_cm-1": 172, "symmetry": "A″", "area_percent_of_strongest": 2, "kinetic_energy_and_motion": "Se 66%, Cd 34%; stretches Cd–Se"}, {"frequency_cm-1": 173, "symmetry": "A′", "area_percent_of_strongest": 6, "kinetic_energy_and_motion": "Se 69%, Cd 31%; stretches Cd–Se"}, {"frequency_cm-1": 176, "symmetry": "A″", "area_percent_of_strongest": 3, "kinetic_energy_and_motion": "Se 67%, Cd 32%; stretches Cd–Se"}, {"frequency_cm-1": 177, "symmetry": "A′", "area_percent_of_strongest": 3, "kinetic_energy_and_motion": "Se 74%, Cd 26%; stretches Cd–Se"}, {"frequency_cm-1": 180, "symmetry": "A′", "area_percent_of_strongest": 4, "kinetic_energy_and_motion": "Se 75%, Cd 24%; stretches Cd–Se"}, {"frequency_cm-1": 187, "symmetry": "A′", "area_percent_of_strongest": 2, "kinetic_energy_and_motion": "Se 80%, Cd 20%; stretches Cd–Se"}, {"frequency_cm-1": 275, "symmetry": "A″", "area_percent_of_strongest": 2, "kinetic_energy_and_motion": "Mg 76%, Se 24%; stretches Mg–Se"}, {"frequency_cm-1": 279, "symmetry": "A′", "area_percent_of_strongest": 2, "kinetic_energy_and_motion": "Mg 79%, Se 21%; stretches Mg–Se"}, {"frequency_cm-1": 282, "symmetry": "A″", "area_percent_of_strongest": "<1", "kinetic_energy_and_motion": "Mg 76%, Se 24%; stretches Mg–Se"}, {"frequency_cm-1": 283, "symmetry": "A′", "area_percent_of_strongest": "<1", "kinetic_energy_and_motion": "Mg 83%, Se 16%; stretches Mg–Se"}, {"frequency_cm-1": 287, "symmetry": "A′", "area_percent_of_strongest": "<1", "kinetic_energy_and_motion": "Mg 83%, Se 17%; stretches Mg–Se"}, {"frequency_cm-1": 297, "symmetry": "A′", "area_percent_of_strongest": "<1", "kinetic_energy_and_motion": "Mg 90%; stretches Mg–Se"}], "optical_modes_by_where_symmetry_allows_them": {"Raman and infrared": "14A′ + 7A″"}, "mean_electronic_permittivity": 5.17}, "structure": {"cell": {"a": 14.108, "b": 4.259, "c": 7.348, "beta": 100.14}, "sites": [["Mg", "2a", 0, 0, 0], ["Mg", "2a", 0.2521, 0, 0.752], ["Cd", "2a", 0.5024, 0, 0.5028], ["Cd", "2a", 0.7501, 0, 0.2446], ["Se", "2a", 0.068, 0, 0.6984], ["Se", "2a", 0.312, 0, 0.4428], ["Se", "2a", 0.5593, 0, 0.1789], ["Se", "2a", 0.8154, 0, 0.9283]], "relaxed_in": "r²SCAN+rVV10", "starting_structure": "a calculated one from the Alexandria database"}, "ground_state": {"method": "r²SCAN+rVV10", "program": "dft", "energy_above_hull_meV_per_atom": 13, "magnetic_order": "none"}, "notes_on_the_results": {"notes": ["Its lines under 50 cm⁻¹ aren't counted among the strongest, in the shares or in the efficiencies. They lie close to the laser's own line, and their areas go nearly as the inverse square of an unsure frequency. As calculated, and in percent of the strongest line above 50 cm⁻¹, those areas are 3 at 36 and 5 at 40 cm⁻¹.", "In the vibration at 55 cm⁻¹, with the largest move of an atom taken as 0.1 Å, the first-order changes of length include −0.02 to +0.02 Å for Cd–Se (2.64 to 2.65 Å long).", "For the three strongest lines above 50 cm⁻¹, the sites with at least 15% of the kinetic energy are: Se3 (27%), Se4 (21%) and Cd1 (16%) in the A″ line at 55 cm⁻¹; Se1 (26%), Se4 (25%) and Cd1 (16%) in the A′ line at 76 cm⁻¹; Cd2 (30%) and Cd1 (27%) in the A′ line at 70 cm⁻¹. An element's sites are numbered in the structure's order.", "With a least direct gap of only 2.02 eV in r²SCAN+rVV10, the Raman strengths are rough, and in our test a gap of 1.2 eV gave ZnO the wrong strongest line. They grow fast as a gap narrows, so any error in the gap shows in them, and a laser of 2.33 eV that is near the real gap, or above it, gives other strengths, by resonance.", "Polar modes are given at their transverse frequencies, with only the Raman area that is scattered within about 15 cm⁻¹ of those. Their longitudinal and oblique waves scatter at other frequencies, up to 320 cm⁻¹, and are left out of the lines, the total and the shares."]}, "run_times": {"this_property": ["r²SCAN+rVV10 finite-difference Γ-point phonons with their ground state (8 atoms, 80 k-points): 1.8 min on 16 vCPUs (AMD EPYC).", "r²SCAN DFPT permittivity and Born charges with their ground state (8 atoms, 80 k-points, 360-point k-mesh for the density and further k-points of its own for the field's response): 80 s on 16 vCPUs (AMD EPYC).", "r²SCAN DFPT Raman tensors and χ⁽²⁾ with their ground state (8 atoms, 108 k-points, 600-point k-mesh for the density and further k-points of its own for the field's response): 15 min on 16 vCPUs (Intel Xeon).", "Together these used 4.8 vCPU-hours."]}}